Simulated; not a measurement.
{"material": "amorphous In₀.₇Ti₀.₃O₁.₂N₀.₃ on 4H-SiC", "family": "amorphous insulators on GaN and silicon carbide", "design": {"channel": "4H-SiC", "host": "In", "guest": "Ti", "share": 0.3, "nitrogen": 0.2}, "what": "one cell of amorphous In₀.₇Ti₀.₃O₁.₂N₀.₃", "formula": "In32Ti14N14O55", "method": "Quenched from the melt with the learned potential PET-MAD, which also gave the vibrations, and relaxed with its cell in r²SCAN (our DFT code). The gap with vibrations is from one snapshot, so its difference from the gap at rest is noisy. A gap is at Γ. It passes over one filled level for every 20 anions, and up to as many empty ones that are spread over fewer than ten atoms. The optical permittivity is from r²SCAN in VASP.", "check_against_measurements": {"summary": "Barriers for holes were compared with 18 photoemission values from three groups, mostly of simple oxides on GaN. A change of insulator within one group's values was 0.63 eV off, against 1.03 eV for predicting no change, but among the metal oxides alone it was hardly better than predicting no change. Barriers for electrons failed the same check (1.6 eV off, no better than no change), and oxynitrides, the interface's own dipole and the other properties are unchecked.", "properties": {"barrier for holes": {"bar": "missed, with an error in a change of 0.63 eV, where 0.5 was allowed and predicting no change gives 1.03", "least_change_taken_as_resolved": "0.65 eV"}}, "failed": {"barrier for electrons": "an error in a change of 1.63 eV, against a bar of 0.50 and 1.60 for predicting no change"}}, "known_limit": "Against 12 measured cases on GaN and SiC, ten of this method's conduction edges were within about 0.8 eV, as often high as low. MgO's was about 3 eV too low, and that of an oxide of Al and Ti 1.5 eV too high. So a change in the barrier for electrons between insulators was no better than predicting none.", "caveats": ["By our own rule, a cell is partly crystallised if its cations' strongest Bragg peak is over half a perfect crystal's. Glassy ones have 0.15 to 0.4 of it, and some lie between.", "The hybrid's gaps of these glasses can miss those of real films by about 2 eV either way. Silica's is 9.9 eV against a measured 8.9 (Afanas'ev and Stesmans, 2000), and MgO's barriers on GaN are 2.3 eV for holes and 0.1 for electrons, against a measured 1.2 and 2.8 (Supardan and colleagues, 2019)."], "quench_ps": 13.8, "partly_crystallised": false, "density_g_cm3": 5.328, "optical_permittivity_zz": 5.39, "gap_ev": {"r2scan": 1.687, "hse06": 2.469, "dielectric_dependent_pbe0": 2.698, "dielectric_dependent_pbe0_with_vibrations": 2.445}, "cations": {"In": {"anions_around": 4.969, "median_bond_angstrom": 2.178}, "Ti": {"anions_around": 5.0, "median_bond_angstrom": 1.902}}, "largest_force_left_ev_angstrom": 0.042, "structure_from_learned_potential": {"lattice_angstrom": [[11.938, 0.0, 0.0], [0.0, 11.938, 0.0], [0.0, 0.0, 11.938]], "sites_fractional": [["Ti", 0.263, 0.5027, 0.8087], ["In", 0.0761, 0.2636, 0.426], ["In", 0.7262, 0.0133, 0.7405], ["In", 0.5097, 0.5626, 0.1523], ["In", 0.3764, 0.8835, 0.2789], ["O", 0.2782, 0.5645, 0.3442], ["O", 0.8956, 0.4732, 0.1455], ["N", 0.6151, 0.2584, 0.3666], ["In", 0.4722, 0.961, 0.716], ["Ti", 0.2309, 0.6252, 0.2057], ["O", 0.9072, 0.2873, 0.4795], ["O", 0.4178, 0.5208, 0.801], ["In", 0.5093, 0.1337, 0.9601], ["O", 0.4454, 0.1855, 0.5476], ["O", 0.6792, 0.0827, 0.9004], ["O", 0.9771, 0.2587, 0.7258], ["O", 0.9277, 0.8584, 0.4964], ["O", 0.8917, 0.9575, 0.9765], ["O", 0.7777, 0.6288, 0.5033], ["In", 0.9381, 0.8706, 0.8251], ["O", 0.1254, 0.4787, 0.7307], ["In", 0.3274, 0.0471, 0.4734], ["In", 0.0479, 0.94, 0.0525], ["In", 0.8432, 0.0103, 0.2641], ["O", 0.7401, 0.8552, 0.8373], ["O", 0.0201, 0.085, 0.4264], ["Ti", 0.5784, 0.4052, 0.4283], ["N", 0.5835, 0.5904, 0.9744], ["O", 0.0765, 0.6252, 0.2825], ["In", 0.5464, 0.4175, 0.9216], ["O", 0.128, 0.2015, 0.2782], ["In", 0.4663, 0.6579, 0.7109], ["In", 0.9034, 0.0286, 0.5378], ["O", 0.6534, 0.7875, 0.351], ["O", 0.4981, 0.2719, 0.8508], ["N", 0.3376, 0.201, 0.0185], ["N", 0.1426, 0.0687, 0.1187], ["Ti", 0.9944, 0.1401, 0.8144], ["O", 0.4859, 0.3852, 0.1014], ["Ti", 0.1047, 0.0441, 0.2961], ["O", 0.7759, 0.074, 0.4173], ["In", 0.7061, 0.6134, 0.3468], ["O", 0.5436, 0.6749, 0.5521], ["In", 0.3806, 0.8268, 0.9983], ["In", 0.1342, 0.5448, 0.443], ["N", 0.223, 0.9596, 0.3495], ["O", 0.227, 0.1884, 0.516], ["O", 0.2561, 0.3952, 0.9119], ["N", 0.5475, 0.5279, 0.3264], ["In", 0.5932, 0.103, 0.4627], ["In", 0.8826, 0.4613, 0.4929], ["O", 0.119, 0.371, 0.1302], ["O", 0.1733, 0.3876, 0.5148], ["O", 0.6477, 0.6392, 0.7507], ["O", 0.0, 0.5841, 0.5468], ["O", 0.4789, 0.7532, 0.1984], ["In", 0.7249, 0.9487, 0.0065], ["Ti", 0.7035, 0.5697, 0.624], ["O", 0.1254, 0.8538, 0.635], ["O", 0.3332, 0.5456, 0.1213], ["O", 0.387, 0.9783, 0.1222], ["O", 0.6021, 0.8235, 0.0193], ["O", 0.1415, 0.7297, 0.4701], ["N", 0.6132, 0.9823, 0.6093], ["N", 0.9968, 0.9267, 0.2347], ["Ti", 0.0835, 0.6414, 0.9593], ["O", 0.9441, 0.1954, 0.952], ["O", 0.3988, 0.0547, 0.841], ["In", 0.7984, 0.2614, 0.3392], ["In", 0.3212, 0.229, 0.8414], ["In", 0.5559, 0.8443, 0.4853], ["N", 0.3243, 0.9367, 0.6237], ["O", 0.8263, 0.4863, 0.6704], ["O", 0.0444, 0.784, 0.9741], ["O", 0.7154, 0.929, 0.1793], ["O", 0.7197, 0.3652, 0.9675], ["O", 0.119, 0.5828, 0.0932], ["In", 0.7745, 0.2113, 0.0285], ["In", 0.0944, 0.8073, 0.3194], ["In", 0.5227, 0.2482, 0.2138], ["Ti", 0.301, 0.1055, 0.1366], ["O", 0.4224, 0.4106, 0.4747], ["N", 0.4803, 0.9816, 0.3952], ["O", 0.7003, 0.6607, 0.1763], ["Ti", 0.0304, 0.4833, 0.2008], ["O", 0.6144, 0.1572, 0.0969], ["N", 0.899, 0.0341, 0.7181], ["N", 0.6891, 0.6189, 0.9641], ["O", 0.1651, 0.1626, 0.7718], ["O", 0.2094, 0.6294, 0.8757], ["O", 0.2411, 0.7729, 0.206], ["O", 0.5003, 0.8028, 0.8038], ["In", 0.2009, 0.9838, 0.7402], ["In", 0.2983, 0.3694, 0.0828], ["In", 0.4243, 0.6038, 0.4329], ["Ti", 0.2614, 0.7919, 0.5598], ["N", 0.863, 0.1824, 0.188], ["O", 0.3648, 0.1911, 0.2498], ["O", 0.9628, 0.5546, 0.9111], ["O", 0.7585, 0.4396, 0.3698], ["N", 0.9462, 0.7348, 0.7193], ["O", 0.626, 0.4511, 0.5672], ["O", 0.3061, 0.6694, 0.6341], ["In", 0.1291, 0.3139, 0.6723], ["In", 0.971, 0.5626, 0.7318], ["O", 0.3714, 0.7755, 0.4392], ["O", 0.0771, 0.9868, 0.8589], ["In", 0.0333, 0.2137, 0.1206], ["Ti", 0.6293, 0.7929, 0.1932], ["In", 0.8188, 0.5036, 0.9959], ["Ti", 0.0065, 0.7616, 0.5784], ["Ti", 0.637, 0.7465, 0.878], ["Ti", 0.3435, 0.296, 0.5476], ["O", 0.3091, 0.3343, 0.6949], ["O", 0.0207, 0.4299, 0.347]]}, "structure_after_r2scan": {"lattice_angstrom": [[11.94, 0.164, 0.07], [0.164, 11.837, -0.087], [0.07, -0.087, 11.955]], "sites_fractional": [["Ti", 0.2621, 0.4908, 0.7989], ["In", 0.0804, 0.2641, 0.4203], ["In", 0.7258, 0.0118, 0.7402], ["In", 0.5101, 0.5688, 0.1492], ["In", 0.37, 0.8852, 0.2835], ["O", 0.2835, 0.5671, 0.337], ["O", 0.8962, 0.4778, 0.1476], ["N", 0.6144, 0.2582, 0.3694], ["In", 0.4729, 0.9557, 0.7197], ["Ti", 0.2294, 0.6311, 0.2033], ["O", 0.9126, 0.2912, 0.4798], ["O", 0.4144, 0.5172, 0.7976], ["In", 0.5126, 0.1405, 0.9633], ["O", 0.4271, 0.1874, 0.5344], ["O", 0.6823, 0.0887, 0.8999], ["O", 0.9757, 0.2466, 0.7241], ["O", 0.9487, 0.8573, 0.4878], ["O", 0.8897, 0.961, 0.9792], ["O", 0.7824, 0.6293, 0.4962], ["In", 0.9332, 0.8663, 0.8266], ["O", 0.1213, 0.4611, 0.7232], ["In", 0.3184, 0.0475, 0.485], ["In", 0.0486, 0.9337, 0.0514], ["In", 0.8442, 0.0107, 0.2614], ["O", 0.7382, 0.8539, 0.8401], ["O", 0.0094, 0.0902, 0.4132], ["Ti", 0.587, 0.4093, 0.4254], ["N", 0.5798, 0.5914, 0.9777], ["O", 0.0764, 0.627, 0.2837], ["In", 0.5494, 0.4238, 0.918], ["O", 0.141, 0.1968, 0.2737], ["In", 0.4665, 0.655, 0.7124], ["In", 0.9068, 0.0284, 0.536], ["O", 0.651, 0.7927, 0.3515], ["O", 0.4957, 0.2766, 0.8542], ["N", 0.337, 0.2034, 0.0229], ["N", 0.1423, 0.0644, 0.116], ["Ti", 0.9926, 0.1336, 0.8174], ["O", 0.4883, 0.388, 0.1007], ["Ti", 0.1035, 0.0417, 0.2915], ["O", 0.7747, 0.0739, 0.4189], ["In", 0.7047, 0.6153, 0.3437], ["O", 0.5485, 0.6764, 0.5522], ["In", 0.3989, 0.8409, 0.0065], ["In", 0.1412, 0.5433, 0.4377], ["N", 0.217, 0.9617, 0.3596], ["O", 0.2059, 0.1865, 0.535], ["O", 0.2543, 0.395, 0.9115], ["N", 0.5476, 0.5304, 0.3237], ["In", 0.5852, 0.1037, 0.4614], ["In", 0.8865, 0.467, 0.4856], ["O", 0.119, 0.3701, 0.1291], ["O", 0.1912, 0.3871, 0.5012], ["O", 0.6447, 0.636, 0.7484], ["O", 0.0074, 0.5844, 0.5456], ["O", 0.4774, 0.7596, 0.1965], ["In", 0.7217, 0.9493, 0.0045], ["Ti", 0.7044, 0.5732, 0.6192], ["O", 0.1306, 0.8387, 0.6473], ["O", 0.333, 0.5526, 0.1139], ["O", 0.3851, 0.9867, 0.1332], ["O", 0.5907, 0.8365, 0.0206], ["O", 0.149, 0.7263, 0.4715], ["N", 0.6106, 0.9861, 0.6102], ["N", 0.9975, 0.923, 0.2307], ["Ti", 0.081, 0.6346, 0.9552], ["O", 0.9449, 0.1973, 0.9532], ["O", 0.4054, 0.0555, 0.8469], ["In", 0.8003, 0.2563, 0.345], ["In", 0.3208, 0.2273, 0.8444], ["In", 0.5524, 0.8456, 0.4877], ["N", 0.3243, 0.9311, 0.6293], ["O", 0.8285, 0.488, 0.6634], ["O", 0.0359, 0.7786, 0.9671], ["O", 0.7174, 0.9303, 0.1783], ["O", 0.7226, 0.3658, 0.968], ["O", 0.1176, 0.584, 0.0921], ["In", 0.7754, 0.2113, 0.0297], ["In", 0.0814, 0.8089, 0.3325], ["In", 0.524, 0.2555, 0.2156], ["Ti", 0.2971, 0.1173, 0.1455], ["O", 0.4295, 0.4176, 0.4829], ["N", 0.4732, 0.9822, 0.4001], ["O", 0.7048, 0.6666, 0.1773], ["Ti", 0.032, 0.4858, 0.1984], ["O", 0.617, 0.1582, 0.1001], ["N", 0.8994, 0.0259, 0.7162], ["N", 0.6916, 0.6227, 0.9652], ["O", 0.1671, 0.1562, 0.7825], ["O", 0.1977, 0.6224, 0.8587], ["O", 0.2356, 0.7789, 0.2076], ["O", 0.4916, 0.8004, 0.8085], ["In", 0.2045, 0.9742, 0.7526], ["In", 0.3023, 0.3758, 0.0821], ["In", 0.4227, 0.6029, 0.4377], ["Ti", 0.2648, 0.7857, 0.5613], ["N", 0.8644, 0.1833, 0.1885], ["O", 0.3649, 0.2088, 0.253], ["O", 0.9624, 0.5475, 0.9099], ["O", 0.7564, 0.4363, 0.3682], ["N", 0.9393, 0.7299, 0.7164], ["O", 0.6309, 0.4525, 0.5662], ["O", 0.3157, 0.6532, 0.6184], ["In", 0.1292, 0.2935, 0.6673], ["In", 0.9714, 0.555, 0.7309], ["O", 0.3726, 0.7778, 0.4404], ["O", 0.073, 0.9817, 0.8608], ["In", 0.0343, 0.2128, 0.1182], ["Ti", 0.6296, 0.799, 0.1956], ["In", 0.817, 0.5057, 0.9995], ["Ti", 0.0116, 0.7554, 0.5833], ["Ti", 0.6371, 0.7393, 0.8817], ["Ti", 0.3367, 0.3117, 0.5437], ["O", 0.3081, 0.3355, 0.6955], ["O", 0.0235, 0.431, 0.3463]]}, "run_times": ["r²SCAN and HSE06 on the channel's crystal in our DFT code (8 atoms): 8 s on 16 vCPUs (Intel Xeon).", "melt, quench and vibrations of the glass with PET-MAD, 6 runs (115 atoms): 1,925 to 2,757 s each on 4 vCPUs (AMD EPYC).", "r²SCAN relaxation of the glass in our DFT code, 6 runs (115 atoms): 213 to 1,446 s each on 16 vCPUs (AMD EPYC, Intel Xeon).", "levels of the glass in our DFT code, once with HSE06 and twice with dielectric-dependent PBE0, 6 runs (115 atoms): 606 to 698 s each on 16 vCPUs (Intel Xeon).", "melt and quench of the insulator on the channel with PET-MAD, 10 runs (289 atoms): 1,026 to 1,670 s each on 16 vCPUs (AMD EPYC).", "r²SCAN relaxation of the stack in our DFT code, 10 runs (385 atoms): 183 to 793 s each on 16 vCPUs (AMD EPYC, Intel Xeon)."]}